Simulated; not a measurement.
{"film": "organosilicate glass (SiCOH) with one methyl group to each Si", "guest": "Bi", "method": "Plane-wave PAW DFT in our DFT code, at Γ, in fixed periodic cells with one added atom of the guest. Many starts were proposed by a learned potential, and r²SCAN found every structure here, with a cutoff of 330 eV, coarse grids and a held total spin. Energies are single points at those structures, with a free spin and the program's search for lower electronic states, in r²SCAN, r²SCAN+rVV10 and PBEsol at 570 eV, and in HSE06 and DD-PBE0 at 510 eV. (The cutoffs are smooth, and the program's warnings quote their upper ends, 10% higher.) Another method may prefer another site, spin or path than r²SCAN's. DD-PBE0 is PBE0 with 1/ε∞ of exact exchange, here 0.47. A full shell with a wide gap was tested for a magnetic state only in r²SCAN. There is no spin–orbit coupling, and no thermal or zero-point term. A cell's highest filled and lowest empty Kohn–Sham levels are given where they lie at the guest, shifted for its images, which can put them outside the gap.", "cells": "The film is modelled by 5 periodic cells, with no surface, which were chosen from 12 for a low energy and a wide gap. Each was built from chosen groups, with no dangling bond, by Wooten, Winer and Weaire's bond switching on our own rough springs, at a chosen 1.3 g/cm³, so its chemistry is assumed, and a deposited film has more defects. The learned potential PET-MAD-S 1.6 then relaxed each, with or without a brief anneal, and kept whichever of 70 or more local disturbances lowered it, and r²SCAN+rVV10 relaxed it to zero stress. This record uses 3 of them.", "check_against_measurements": "We found no measured energy of solution or charge level to check these against. Ten ions' bonds in silica, two silicate glasses and As₂Se₃ were a mean of 3.7% from those in X-ray absorption, and mostly too long, which missed our mark of 3%. The measured ions have compensating charges nearby, which these lack, and six are in a glass of another composition.", "known_errors": "Cells scatter by a median 0.14 eV, and in 10 trials another seed's first search moved the stablest energy by a mean of 0.15 eV (each about 6% of a typical one), and at worst by 0.65 eV. In cells four times as large, 9 energies at charge +1 moved by a mean of 0.02 eV (about 1%), 16 at +2 by 0.10 eV (2%), and 10 at higher charges by 0.25 eV (5%), and at worst by 0.53 eV. About a tenth of charged sites have a potential that is centred away from the guest, and can be further off. VASP's r²SCAN, at the same structures, differed from 21 energies of solution by a mean of 0.04 eV (1.5%). A search twice as hard found a site over 0.1 eV lower for 16 of 81 charges, and ended that much higher for 3. Real films have rarer and deeper sites, and other defects, than a few small cells do, and their density may differ.", "film_alone": {"atoms_in_a_cell": {"Si": 22, "C": 22, "O": 33, "H": 66}, "density_g_per_cm3": 1.5, "r²SCAN_permittivity_at_Γ_as_a_median_of_three_cells": {"static": 3.07, "optical": 2.14}, "gap_at_Γ_eV": {"r²SCAN": 6.06, "r²SCAN+rVV10": 5.91, "PBEsol": 5.47, "HSE06": 6.88, "DD-PBE0": 9.55}}, "definitions": "An energy of solution is that of moving one atom from its own crystal (rhombohedral Bi, relaxed in each semilocal method on a dense mesh), or from the vacuum, to the lowest site found in a cell. Any electrons go to or from the middle of that method's gap. A real contact sets another Fermi level, and each eV higher adds the charge × 1 eV, so a negative energy needn't mean that the metal dissolves. A charge is the whole cell's, and needn't be the guest's oxidation state. Its images are corrected by Kumagai and Oba's scheme. Charges from −1 to +2 were tried. A learned potential relaxed over 100 starts in a cell, in its voids and its bonds, and at each charge r²SCAN relaxed the lowest few and some others. The guest replaces no atom, so a slow reaction with the film could end lower. A charge has values only if r²SCAN leaves no loose electron, hole or spin in the film in at least half of the cells, though the film's own bonds may take up or give a pair of electrons. A level under 0 or over the gap lies in a band. Two of the film's atoms count as bonded up to 0.33 Å over their covalent radii's sum, unless both are Si, Ge, B or P and they share two or more N, O or C neighbours. A bond is listed as broken or made only if their distance also changes by over 0.5 Å, and a metal's contacts with metals, Si or Ge aren't listed.", "stablest_charge_at_mid-gap": {"r²SCAN": "0", "r²SCAN+rVV10": "0", "PBEsol": "0", "HSE06": "0", "DD-PBE0": "0"}, "its_mean_energy_of_solution_eV": {"from_its_crystal": {"r²SCAN": 2.33, "r²SCAN+rVV10": 2.24, "PBEsol": 2.67}, "from_the_free_atom": {"r²SCAN": 0.05, "r²SCAN+rVV10": -0.31, "PBEsol": -0.23, "HSE06": 0.25, "DD-PBE0": 0.37}}, "references'_moments_μB": {"the_free_atom": 3.0}, "mean_charge_levels_over_the_valence_edge_eV": {"r²SCAN": {"+2/+1": 0.51, "+1/0": 2.24, "0/−1": 4.59}, "r²SCAN+rVV10": {"+2/+1": 0.54, "+1/0": 2.26, "0/−1": 4.56}, "PBEsol": {"+2/+1": 0.41, "+1/0": 2.35, "0/−1": 3.95}, "HSE06": {"+2/+1": 1.12, "+1/0": 2.89, "0/−1": 5.23}, "DD-PBE0": {"+2/+1": 2.69, "+1/0": 4.38, "0/−1": 6.95}}, "methods_agree_on": {"the_stablest_charge": true, "the_sign_from_its_crystal": true, "the_sign_from_the_free_atom": false}, "by_charge": {"−1": {"mean_from_its_crystal_eV": {"r²SCAN": 3.9, "r²SCAN+rVV10": 3.84, "PBEsol": 3.88}, "mean_from_the_free_atom_eV": {"r²SCAN": 1.62, "r²SCAN+rVV10": 1.29, "PBEsol": 0.98, "HSE06": 2.04, "DD-PBE0": 2.55}, "r²SCAN_lowest_sites": {"cell 1": {"from_its_crystal_eV": 3.94, "charge_correction_in_that_eV": 0.58, "film's_bonds_changed": {"broken": {"Si–C": 1}}, "neighbours_Å": "C 2.32, Si 2.60", "guest's_Bader_charge_e": -0.18, "cell's_moment_μB": 0, "highest_filled_level": {"over_the_film's_valence_edge_eV": 5.43, "share_on_the_guest": 0.58}, "atoms_within_3.6_Å_of_the_guest_xyz": "C 0.04 -0.80 2.18; Si 2.13 -1.33 -0.67; H -0.91 -0.54 2.63; H 0.15 -1.89 2.18; H 0.86 -0.36 2.74; H -2.31 -1.93 1.06; H -3.16 0.41 0.48; H 1.47 2.75 -1.34; H -0.89 -1.48 -2.93; H 2.69 0.68 2.12; H -0.08 1.84 3.01; H 1.76 -0.70 -3.04"}, "cell 2": {"from_its_crystal_eV": 3.79, "charge_correction_in_that_eV": 0.55, "film's_bonds_changed": {"broken": {"Si–C": 1}}, "neighbours_Å": "C 2.32, Si 2.60", "guest's_Bader_charge_e": -0.11, "cell's_moment_μB": 0, "highest_filled_level": {"over_the_film's_valence_edge_eV": 5.09, "share_on_the_guest": 0.55}, "atoms_within_3.6_Å_of_the_guest_xyz": "C 1.04 -2.00 -0.57; Si 1.91 0.74 1.60; H 1.12 -2.03 -1.66; H 0.45 -2.84 -0.23; H 2.04 -2.06 -0.14; H -0.84 -0.30 -2.79; H 0.55 -2.26 1.96; H -2.01 2.34 0.36; H -1.24 -1.12 2.75; H -3.15 -0.66 -0.58; H -0.15 1.77 -2.76; H 3.27 -0.62 -1.32"}, "cell 3": {"from_its_crystal_eV": 3.96, "charge_correction_in_that_eV": 0.58, "film's_bonds_changed": {"broken": {"Si–C": 1}}, "neighbours_Å": "C 2.31, Si 2.57", "guest's_Bader_charge_e": -0.13, "cell's_moment_μB": 0, "highest_filled_level": {"over_the_film's_valence_edge_eV": 5.25, "share_on_the_guest": 0.56}, "atoms_within_3.6_Å_of_the_guest_xyz": "C 0.44 2.25 0.32; Si 0.04 -0.82 2.44; H 0.18 2.75 -0.62; H -0.81 1.05 -2.53; H 1.49 2.41 0.52; H -0.15 2.68 1.12; H -2.24 1.99 0.41; H 2.57 1.40 -1.31; O 0.11 -2.44 2.19; H -1.89 -2.79 0.28; H 2.97 0.97 1.30; H 1.11 -3.02 -1.12; H 0.33 0.19 -3.56; C -0.15 1.15 -3.39"}}}, "0": {"mean_from_its_crystal_eV": {"r²SCAN": 2.33, "r²SCAN+rVV10": 2.24, "PBEsol": 2.67}, "mean_from_the_free_atom_eV": {"r²SCAN": 0.05, "r²SCAN+rVV10": -0.31, "PBEsol": -0.23, "HSE06": 0.25, "DD-PBE0": 0.37}, "r²SCAN_lowest_sites": {"cell 1": {"from_its_crystal_eV": 2.32, "film's_bonds_changed": {"broken": {"Si–C": 1}}, "neighbours_Å": "C 2.28, Si 2.68", "guest's_Bader_charge_e": 0.31, "cell's_moment_μB": 1.0, "guest's_Hirshfeld_moment_μB": 0.81, "highest_filled_level": {"over_the_film's_valence_edge_eV": 2.22, "share_on_the_guest": 0.68}, "lowest_empty_level": {"over_the_film's_valence_edge_eV": 3.94, "share_on_the_guest": 0.62}, "atoms_within_3.6_Å_of_the_guest_xyz": "C -0.01 -0.87 2.10; Si 2.19 -1.36 -0.74; H -0.95 -0.61 2.57; H 0.83 -0.45 2.66; H 0.10 -1.95 2.05; H -2.56 -1.82 1.07; H -3.35 0.45 0.40; H 2.60 0.69 2.11; H 1.36 2.84 -1.56; H -1.10 -1.31 -3.13; H -0.20 1.81 3.07"}, "cell 2": {"from_its_crystal_eV": 2.39, "film's_bonds_changed": {"broken": {"Si–C": 1}}, "neighbours_Å": "C 2.29, Si 2.65", "guest's_Bader_charge_e": 0.39, "cell's_moment_μB": 1.0, "guest's_Hirshfeld_moment_μB": 0.8, "highest_filled_level": {"over_the_film's_valence_edge_eV": 2.28, "share_on_the_guest": 0.66}, "lowest_empty_level": {"over_the_film's_valence_edge_eV": 4.01, "share_on_the_guest": 0.61}, "atoms_within_3.6_Å_of_the_guest_xyz": "C 0.10 0.37 2.26; Si -1.94 -1.74 0.51; H 0.95 1.01 2.46; H -0.82 0.86 2.57; H 0.20 -0.58 2.78; H 2.36 -1.90 1.39; O 1.26 2.30 -2.08; H -1.14 -0.86 -3.05; H -1.29 3.07 -0.51; H 1.07 -3.04 1.02; O -1.29 -2.98 1.37; O 3.17 0.56 -1.58"}, "cell 3": {"from_its_crystal_eV": 2.27, "film's_bonds_changed": "none", "neighbours_Å": "none (the nearest is H at 3.05)", "guest's_Bader_charge_e": 0.11, "cell's_moment_μB": 3.0, "guest's_Hirshfeld_moment_μB": 2.46, "highest_filled_level": {"over_the_film's_valence_edge_eV": 1.9, "share_on_the_guest": 0.69}, "lowest_empty_level": {"over_the_film's_valence_edge_eV": 4.13, "share_on_the_guest": 0.61}, "atoms_within_3.6_Å_of_the_guest_xyz": "H 0.14 2.66 1.48; H 1.70 -2.22 1.31; H -2.78 -1.34 0.59; H 1.87 -1.28 -2.25; H -0.36 2.36 -2.20; H -0.75 0.57 3.12; H 3.14 0.68 0.85; O -2.54 0.08 -2.42; H 0.89 -3.43 0.29"}}}, "+1": {"mean_from_its_crystal_eV": {"r²SCAN": 3.11, "r²SCAN+rVV10": 2.93, "PBEsol": 3.06}, "mean_from_the_free_atom_eV": {"r²SCAN": 0.83, "r²SCAN+rVV10": 0.38, "PBEsol": 0.15, "HSE06": 0.8, "DD-PBE0": 0.76}, "r²SCAN_lowest_sites": {"cell 1": {"from_its_crystal_eV": 3.14, "charge_correction_in_that_eV": 0.5, "film's_bonds_changed": {"broken": {"C–H": 1}}, "neighbours_Å": "H 1.80, C 2.27, O 2.44, O 2.50", "guest's_Bader_charge_e": 1.35, "cell's_moment_μB": 0, "highest_filled_level": {"over_the_film's_valence_edge_eV": -0.91, "share_on_the_guest": 0.24}, "lowest_empty_level": {"over_the_film's_valence_edge_eV": 3.62, "share_on_the_guest": 0.43}, "atoms_within_3.6_Å_of_the_guest_xyz": "H -0.91 1.13 -1.06; C -0.21 -1.61 -1.59; O -2.07 -0.48 1.19; O 1.81 0.19 -1.70; H -1.13 -1.46 -2.13; H -0.20 -2.61 -1.15; O -1.53 1.98 1.70; Si 1.33 -1.20 -2.52; H 0.98 2.94 -0.23; H 2.38 2.26 0.63; H 0.29 -1.61 2.92; H 0.69 0.94 3.16; C 2.05 2.71 -0.30; Si -2.52 0.80 2.20; H 1.97 -1.10 2.67; Si 2.48 1.71 -1.78; H -0.89 -3.34 0.81"}, "cell 2": {"from_its_crystal_eV": 3.14, "charge_correction_in_that_eV": 0.51, "film's_bonds_changed": {"broken": {"C–H": 1}}, "neighbours_Å": "H 1.81, C 2.26, O 2.42", "guest's_Bader_charge_e": 1.35, "cell's_moment_μB": 0, "lowest_empty_level": {"over_the_film's_valence_edge_eV": 2.77, "share_on_the_guest": 0.49}, "atoms_within_3.6_Å_of_the_guest_xyz": "H 0.30 -0.15 1.78; C 1.11 -1.92 -0.40; O -2.16 -1.05 0.28; H 2.14 -1.70 -0.08; H 1.11 -2.03 -1.49; O 2.59 1.47 -0.76; H -1.91 1.90 -1.51; H 0.45 0.90 -3.01; O -1.60 -2.09 -1.96; H -0.39 2.71 -1.92; Si -2.21 -2.54 -0.52; O -2.81 0.99 1.69; H 1.50 -0.54 -3.03; Si 0.47 -3.45 0.42; C 1.45 0.53 -3.24"}, "cell 3": {"from_its_crystal_eV": 3.06, "charge_correction_in_that_eV": 0.51, "film's_bonds_changed": {"broken": {"C–H": 1}}, "neighbours_Å": "H 1.80, C 2.26, O 2.53, O 2.56", "guest's_Bader_charge_e": 1.35, "cell's_moment_μB": 0, "lowest_empty_level": {"over_the_film's_valence_edge_eV": 3.29, "share_on_the_guest": 0.47}, "atoms_within_3.6_Å_of_the_guest_xyz": "H 1.29 0.88 0.90; C -1.31 -0.18 1.84; O -0.67 2.42 -0.28; O 0.74 -1.91 1.53; H -2.23 -0.67 1.53; O -2.03 0.92 -1.75; H -1.52 0.80 2.27; Si -0.13 -1.22 2.79; H 2.56 0.72 -1.52; H 1.26 1.70 -2.24; Si -2.06 2.47 -1.22; C 2.33 1.66 -2.02"}}}, "+2": {"mean_from_its_crystal_eV": {"r²SCAN": 5.64, "r²SCAN+rVV10": 5.35, "PBEsol": 5.38}, "mean_from_the_free_atom_eV": {"r²SCAN": 3.36, "r²SCAN+rVV10": 2.8, "PBEsol": 2.48, "HSE06": 3.12, "DD-PBE0": 2.85}, "r²SCAN_lowest_sites": {"cell 1": {"from_its_crystal_eV": 5.34, "charge_correction_in_that_eV": 2.08, "film's_bonds_changed": "none", "neighbours_Å": "O 2.43, O 2.44, O 2.51, O 2.54, O 2.72", "guest's_Bader_charge_e": 1.47, "cell's_moment_μB": 1.0, "guest's_Hirshfeld_moment_μB": 0.73, "highest_filled_level": {"over_the_film's_valence_edge_eV": -0.65, "share_on_the_guest": 0.63}, "lowest_empty_level": {"over_the_film's_valence_edge_eV": 1.04, "share_on_the_guest": 0.63}, "atoms_within_3.6_Å_of_the_guest_xyz": "O -1.70 0.15 -1.73; O -1.72 -0.56 1.63; O 0.60 -0.03 2.44; O 1.97 -0.29 -1.58; O 2.58 -0.01 0.86; O 0.35 1.50 -2.47; Si 2.98 -0.95 -0.43; Si -0.95 -0.01 3.02; O -1.64 2.60 0.86; Si -1.28 1.51 -2.61; Si -2.36 -1.38 -1.91; Si 2.25 0.21 2.46; Si 1.94 1.10 -2.51; O -1.08 -2.31 -2.20; O -2.95 -1.66 -0.42; O 2.47 -2.43 -0.08; Si -2.79 -1.78 1.19"}, "cell 2": {"from_its_crystal_eV": 6.03, "charge_correction_in_that_eV": 2.03, "film's_bonds_changed": "none", "neighbours_Å": "O 2.32, O 2.49, O 2.53, O 2.60", "guest's_Bader_charge_e": 1.48, "cell's_moment_μB": 1.0, "guest's_Hirshfeld_moment_μB": 0.71, "highest_filled_level": {"over_the_film's_valence_edge_eV": -0.73, "share_on_the_guest": 0.6}, "lowest_empty_level": {"over_the_film's_valence_edge_eV": 0.98, "share_on_the_guest": 0.59}, "atoms_within_3.6_Å_of_the_guest_xyz": "O -0.11 1.94 -1.28; O 1.64 -1.06 1.54; O -1.64 -0.63 -1.83; O 2.55 0.42 -0.28; O -2.73 -0.52 0.44; Si 2.89 -1.06 0.43; H -1.27 2.30 1.78; Si -2.67 -1.51 -0.88; H 0.36 2.89 1.37; H -0.76 0.31 3.16; O 0.27 0.34 -3.28; O -1.79 -2.78 -0.42; Si -1.09 3.14 -0.57; C -0.71 3.05 1.23; H 1.69 -2.83 -0.80; Si 0.67 1.84 -2.79; Si 1.03 -1.39 3.08; Si -1.01 -0.67 -3.37"}, "cell 3": {"from_its_crystal_eV": 5.54, "charge_correction_in_that_eV": 2.05, "film's_bonds_changed": "none", "neighbours_Å": "O 2.43, O 2.43, O 2.45, O 2.46, O 2.50", "guest's_Bader_charge_e": 1.46, "cell's_moment_μB": 1.0, "guest's_Hirshfeld_moment_μB": 0.75, "highest_filled_level": {"over_the_film's_valence_edge_eV": -0.98, "share_on_the_guest": 0.61}, "lowest_empty_level": {"over_the_film's_valence_edge_eV": 0.75, "share_on_the_guest": 0.61}, "atoms_within_3.6_Å_of_the_guest_xyz": "O 2.17 0.66 0.86; O 0.05 1.49 1.92; O 0.96 -1.35 -1.81; O -1.38 -0.47 -1.98; O -2.15 0.73 1.04; H -1.30 2.48 -0.79; Si -0.45 -1.68 -2.65; Si 1.70 1.70 2.09; Si -1.54 1.44 2.42; H 0.01 -2.14 2.52; Si -2.48 0.77 -2.20; C -1.69 2.39 -1.81; Si 3.45 0.66 -0.25; O 3.36 -0.82 -0.90; Si 2.51 -2.00 -1.62"}}}}, "run_times": ["the guest's starting places, by geometry alone, 3 runs: 26 to 27 s each on 4 vCPUs (Intel Xeon).", "relaxations with a learned potential, and not DFT, 24 runs (144 atoms): 5 to 45 s each on one shared H100.", "relaxations at each charge, in r²SCAN at the searches' cutoff, in our DFT code, 3 runs (144 atoms): 3,345 to 7,963 s each on 8 vCPUs (AMD EPYC, Intel Xeon).", "single points in r²SCAN, then r²SCAN+rVV10, then PBEsol, with the search for lower states, in our DFT code, 15 runs (143 to 144 atoms): 48 to 577 s each on 8 vCPUs (AMD EPYC, AMD EPYC 9755, Intel Xeon).", "single points in HSE06, then DD-PBE0, with the search for lower states, in our DFT code, 3 runs (143 atoms): 13 to 17 s each on one H200.", "single points in HSE06, then DD-PBE0, with the search for lower states, in our DFT code, 12 runs (144 atoms): 23 to 44 s each on one H100.", "relaxations of the film with the guest taken out, in r²SCAN at the searches' cutoff, in our DFT code, 3 runs (143 atoms): 398 to 1,299 s each on 4 vCPUs (AMD EPYC 9755, Intel Xeon).", "single points in r²SCAN, with the search for lower states, in our DFT code (143 atoms): 107 s on 8 vCPUs (Intel Xeon).", "the free atom in r²SCAN, in our DFT code (1 atoms): 50 s on 8 vCPUs (AMD EPYC).", "the free atom in r²SCAN+rVV10, in our DFT code (1 atoms): 84 s on 8 vCPUs (AMD EPYC).", "the free atom in PBEsol, in our DFT code (1 atoms): 26 s on 8 vCPUs (AMD EPYC).", "the free atom in HSE06, in our DFT code (1 atoms): 40 s on 8 vCPUs (AMD EPYC).", "the free atom in DD-PBE0, in our DFT code (1 atoms): 46 s on 8 vCPUs (AMD EPYC).", "the guest's own crystal, relaxed in r²SCAN, in our DFT code (2 atoms): 26 s on 8 vCPUs (AMD EPYC).", "the guest's own crystal, relaxed in r²SCAN+rVV10, in our DFT code (2 atoms): 35 s on 8 vCPUs (AMD EPYC).", "the guest's own crystal, relaxed in PBEsol, in our DFT code (2 atoms): 16 s on 8 vCPUs (AMD EPYC)."]}